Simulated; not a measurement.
{"material": "amorphous Al₀.₆La₀.₄O₁.₅ on GaN", "family": "amorphous insulators on GaN and silicon carbide", "design": {"channel": "GaN", "host": "Al", "guest": "La", "share": 0.4, "nitrogen": 0}, "what": "one periodic stack of amorphous Al₀.₆La₀.₄O₁.₅ and GaN(0001), with two interfaces", "formula": "Al28Ga120La18H18N120O78", "method": "Quenched from the melt with the learned potential PET-MAD, and partly relaxed in r²SCAN with the channel's inner planes held. The barriers use this stack's line-up, HSE06 edges for the channel, and dielectric-dependent PBE0 edges for the vibrating glass. The channel is two mirrored halves, whose backs are capped with hydrogen and face each other across a gap.", "check_against_measurements": {"summary": "Barriers for holes were compared with 18 photoemission values from three groups, mostly of simple oxides on GaN. A change of insulator within one group's values was 0.63 eV off, against 1.03 eV for predicting no change, but among the metal oxides alone it was hardly better than predicting no change. Barriers for electrons failed the same check (1.6 eV off, no better than no change), and oxynitrides, the interface's own dipole and the other properties are unchecked.", "properties": {"barrier for holes": {"bar": "missed, with an error in a change of 0.63 eV, where 0.5 was allowed and predicting no change gives 1.03", "least_change_taken_as_resolved": "0.65 eV"}}, "failed": {"barrier for electrons": "an error in a change of 1.63 eV, against a bar of 0.50 and 1.60 for predicting no change"}}, "known_limit": "Against 12 measured cases on GaN and SiC, ten of this method's conduction edges were within about 0.8 eV, as often high as low. MgO's was about 3 eV too low, and that of an oxide of Al and Ti 1.5 eV too high. So a change in the barrier for electrons between insulators was no better than predicting none.", "caveats": ["By our own rule, a cell is partly crystallised if its cations' strongest Bragg peak is over half a perfect crystal's. Glassy ones have 0.15 to 0.4 of it, and some lie between.", "The hybrid's gaps of these glasses can miss those of real films by about 2 eV either way. Silica's is 9.9 eV against a measured 8.9 (Afanas'ev and Stesmans, 2000), and MgO's barriers on GaN are 2.3 eV for holes and 0.1 for electrons, against a measured 1.2 and 2.8 (Supardan and colleagues, 2019)."], "against_photoemission": "This very pair wasn't compared. In the check's Al₂O₃ on GaN, the insulator's conduction edge over the channel's valence edge is 0.13 eV above the median of 3 series of measurements (whose values span 0.8 eV), and the barrier for holes is within 0.1 eV of the median of 2 series of measurements (whose values span 0.8 eV). In the check's Al₀.₆₄Ti₀.₃₆O₁.₆₈ on GaN, the insulator's conduction edge over the channel's valence edge is 1.55 eV above one group's measured value, and the barrier for holes is 0.66 eV above one group's measured value. This design may miss by another amount.", "quench_ps": 13.8, "partly_crystallised": false, "strongest_bragg_peak_of_the_cations": 0.209, "barriers_ev": {"electrons": 2.467, "holes": 0.705}, "r2scan_gap_at_one_k_point_ev": 2.074, "largest_force_left_ev_angstrom": 0.062, "structure_from_learned_potential": {"lattice_angstrom": [[9.567, 5.524, 0.0], [-9.567, 5.524, 0.0], [0.0, 0.0, 47.181]], "sites_fractional": [["Ga", 0.0043, 0.4962, 0.5916], ["Ga", 0.1636, 0.8316, 0.5984], ["Ga", 0.0006, 0.9983, 0.5873], ["Ga", 0.1667, 0.3308, 0.5944], ["Ga", 0.3351, 0.6655, 0.5941], ["Ga", 0.3372, 0.1644, 0.5987], ["Ga", 0.499, 0.4997, 0.5958], ["Ga", 0.6646, 0.8282, 0.5935], ["Ga", 0.5007, 0.9972, 0.5941], ["Ga", 0.6641, 0.3283, 0.5939], ["Ga", 0.8328, 0.6615, 0.5945], ["Ga", 0.8336, 0.166, 0.594], ["N", 0.169, 0.6692, 0.5818], ["N", 0.3315, 0.9968, 0.5827], ["N", 0.1707, 0.1645, 0.5821], ["N", 0.3338, 0.4984, 0.5807], ["N", 0.4997, 0.8302, 0.5803], ["N", 0.4977, 0.3321, 0.5822], ["N", 0.668, 0.6637, 0.5814], ["N", 0.832, 0.9961, 0.5806], ["N", 0.6658, 0.1637, 0.5804], ["N", 0.835, 0.4963, 0.5805], ["N", 0.9991, 0.8299, 0.5814], ["N", 0.9993, 0.3278, 0.5797], ["Ga", 0.1678, 0.6681, 0.5398], ["Ga", 0.3328, 0.9998, 0.5408], ["Ga", 0.1699, 0.1686, 0.5394], ["Ga", 0.334, 0.5003, 0.5396], ["Ga", 0.4994, 0.833, 0.5392], ["Ga", 0.4993, 0.3332, 0.5404], ["Ga", 0.6665, 0.6657, 0.5397], ["Ga", 0.8316, 0.9996, 0.5386], ["Ga", 0.6663, 0.1664, 0.5393], ["Ga", 0.833, 0.499, 0.5393], ["Ga", 0.0003, 0.8308, 0.5391], ["Ga", 0.9998, 0.3324, 0.5389], ["N", 0.0, 0.5, 0.5261], ["N", 0.1667, 0.8333, 0.5261], ["N", 0.0, 0.0, 0.5261], ["N", 0.1667, 0.3333, 0.5261], ["N", 0.3333, 0.6667, 0.5261], ["N", 0.3333, 0.1667, 0.5261], ["N", 0.5, 0.5, 0.5261], ["N", 0.6667, 0.8333, 0.5261], ["N", 0.5, 0.0, 0.5261], ["N", 0.6667, 0.3333, 0.5261], ["N", 0.8333, 0.6667, 0.5261], ["N", 0.8333, 0.1667, 0.5261], ["Ga", 0.0, 0.5, 0.4846], ["Ga", 0.1667, 0.8333, 0.4846], ["Ga", 0.0, 0.0, 0.4846], ["Ga", 0.1667, 0.3333, 0.4846], ["Ga", 0.3333, 0.6667, 0.4846], ["Ga", 0.3333, 0.1667, 0.4846], ["Ga", 0.5, 0.5, 0.4846], ["Ga", 0.6667, 0.8333, 0.4846], ["Ga", 0.5, 0.0, 0.4846], ["Ga", 0.6667, 0.3333, 0.4846], ["Ga", 0.8333, 0.6667, 0.4846], ["Ga", 0.8333, 0.1667, 0.4846], ["N", 0.1667, 0.6667, 0.471], ["N", 0.3333, 1.0, 0.471], ["N", 0.1667, 0.1667, 0.471], ["N", 0.3333, 0.5, 0.471], ["N", 0.5, 0.8333, 0.471], ["N", 0.5, 0.3333, 0.471], ["N", 0.6667, 0.6667, 0.471], ["N", 0.8333, 1.0, 0.471], ["N", 0.6667, 0.1667, 0.471], ["N", 0.8333, 0.5, 0.471], ["N", 0.0, 0.8333, 0.471], ["N", 1.0, 0.3333, 0.471], ["Ga", 0.1667, 0.6667, 0.4295], ["Ga", 0.3333, 1.0, 0.4295], ["Ga", 0.1667, 0.1667, 0.4295], ["Ga", 0.3333, 0.5, 0.4295], ["Ga", 0.5, 0.8333, 0.4295], ["Ga", 0.5, 0.3333, 0.4295], ["Ga", 0.6667, 0.6667, 0.4295], ["Ga", 0.8333, 1.0, 0.4295], ["Ga", 0.6667, 0.1667, 0.4295], ["Ga", 0.8333, 0.5, 0.4295], ["Ga", 0.0, 0.8333, 0.4295], ["Ga", 1.0, 0.3333, 0.4295], ["N", 0.0, 0.5, 0.416], ["N", 0.1667, 0.8333, 0.416], ["N", 0.0, 0.0, 0.416], ["N", 0.1667, 0.3333, 0.416], ["N", 0.3333, 0.6667, 0.416], ["N", 0.3333, 0.1667, 0.416], ["N", 0.5, 0.5, 0.416], ["N", 0.6667, 0.8333, 0.416], ["N", 0.5, 0.0, 0.416], ["N", 0.6667, 0.3333, 0.416], ["N", 0.8333, 0.6667, 0.416], ["N", 0.8333, 0.1667, 0.416], ["Ga", 0.0, 0.5, 0.3745], ["Ga", 0.1667, 0.8333, 0.3745], ["Ga", 0.0, 0.0, 0.3745], ["Ga", 0.1667, 0.3333, 0.3745], ["Ga", 0.3333, 0.6667, 0.3745], ["Ga", 0.3333, 0.1667, 0.3745], ["Ga", 0.5, 0.5, 0.3745], ["Ga", 0.6667, 0.8333, 0.3745], ["Ga", 0.5, 0.0, 0.3745], ["Ga", 0.6667, 0.3333, 0.3745], ["Ga", 0.8333, 0.6667, 0.3745], ["Ga", 0.8333, 0.1667, 0.3745], ["N", 0.1667, 0.6667, 0.3609], ["N", 0.3333, 1.0, 0.3609], ["N", 0.1667, 0.1667, 0.3609], ["N", 0.3333, 0.5, 0.3609], ["N", 0.5, 0.8333, 0.3609], ["N", 0.5, 0.3333, 0.3609], ["N", 0.6667, 0.6667, 0.3609], ["N", 0.8333, 1.0, 0.3609], ["N", 0.6667, 0.1667, 0.3609], ["N", 0.8333, 0.5, 0.3609], ["N", 0.0, 0.8333, 0.3609], ["N", 1.0, 0.3333, 0.3609], ["H", 0.3333, 1.0, 0.3393], ["H", 0.1667, 0.1667, 0.3393], ["H", 0.3333, 0.5, 0.3393], ["H", 0.5, 0.8333, 0.3393], ["H", 0.6667, 0.6667, 0.3393], ["H", 0.6667, 0.1667, 0.3393], ["H", 0.8333, 0.5, 0.3393], ["H", 0.0, 0.8333, 0.3393], ["H", 1.0, 0.3333, 0.3393], ["Ga", 0.9994, 0.5026, 0.0014], ["Ga", 0.1672, 0.8318, 0.0032], ["Ga", 0.0028, 0.0012, 0.9991], ["Ga", 0.1606, 0.3353, 0.002], ["Ga", 0.3312, 0.6678, 0.9962], ["Ga", 0.3359, 0.1635, 0.0033], ["Ga", 0.4998, 0.5004, 0.9985], ["Ga", 0.6703, 0.8342, 0.9964], ["Ga", 0.505, 0.0025, 0.0016], ["Ga", 0.6665, 0.3376, 0.0003], ["Ga", 0.8331, 0.6683, 0.9986], ["Ga", 0.8332, 0.1699, 0.9997], ["N", 0.1685, 0.6644, 0.0143], ["N", 0.3371, 0.9982, 0.0157], ["N", 0.168, 0.1687, 0.0134], ["N", 0.3337, 0.5022, 0.0119], ["N", 0.5024, 0.8322, 0.0113], ["N", 0.5005, 0.3357, 0.0139], ["N", 0.6662, 0.6678, 0.0124], ["N", 0.8331, 0.0023, 0.012], ["N", 0.6685, 0.1715, 0.0136], ["N", 0.8321, 0.5034, 0.0133], ["N", 0.9983, 0.832, 0.0136], ["N", 0.9949, 0.3337, 0.0149], ["Ga", 0.1678, 0.6659, 0.0553], ["Ga", 0.3341, 0.9996, 0.0563], ["Ga", 0.1661, 0.1665, 0.0552], ["Ga", 0.3342, 0.5013, 0.0542], ["Ga", 0.5004, 0.8321, 0.0539], ["Ga", 0.5007, 0.3346, 0.0553], ["Ga", 0.6668, 0.6672, 0.0542], ["Ga", 0.8328, 0.9999, 0.0541], ["Ga", 0.6674, 0.1677, 0.0552], ["Ga", 0.8333, 0.5011, 0.055], ["Ga", 0.999, 0.8328, 0.0551], ["Ga", 0.9988, 0.3331, 0.0558], ["N", 0.0, 0.5, 0.0686], ["N", 0.1667, 0.8333, 0.0686], ["N", 0.0, 0.0, 0.0686], ["N", 0.1667, 0.3333, 0.0686], ["N", 0.3333, 0.6667, 0.0686], ["N", 0.3333, 0.1667, 0.0686], ["N", 0.5, 0.5, 0.0686], ["N", 0.6667, 0.8333, 0.0686], ["N", 0.5, 0.0, 0.0686], ["N", 0.6667, 0.3333, 0.0686], ["N", 0.8333, 0.6667, 0.0686], ["N", 0.8333, 0.1667, 0.0686], ["Ga", 0.0, 0.5, 0.1101], ["Ga", 0.1667, 0.8333, 0.1101], ["Ga", 0.0, 0.0, 0.1101], ["Ga", 0.1667, 0.3333, 0.1101], ["Ga", 0.3333, 0.6667, 0.1101], ["Ga", 0.3333, 0.1667, 0.1101], ["Ga", 0.5, 0.5, 0.1101], ["Ga", 0.6667, 0.8333, 0.1101], ["Ga", 0.5, 0.0, 0.1101], ["Ga", 0.6667, 0.3333, 0.1101], ["Ga", 0.8333, 0.6667, 0.1101], ["Ga", 0.8333, 0.1667, 0.1101], ["N", 0.1667, 0.6667, 0.1237], ["N", 0.3333, 1.0, 0.1237], ["N", 0.1667, 0.1667, 0.1237], ["N", 0.3333, 0.5, 0.1237], ["N", 0.5, 0.8333, 0.1237], ["N", 0.5, 0.3333, 0.1237], ["N", 0.6667, 0.6667, 0.1237], ["N", 0.8333, 1.0, 0.1237], ["N", 0.6667, 0.1667, 0.1237], ["N", 0.8333, 0.5, 0.1237], ["N", 0.0, 0.8333, 0.1237], ["N", 1.0, 0.3333, 0.1237], ["Ga", 0.1667, 0.6667, 0.1651], ["Ga", 0.3333, 1.0, 0.1651], ["Ga", 0.1667, 0.1667, 0.1651], ["Ga", 0.3333, 0.5, 0.1651], ["Ga", 0.5, 0.8333, 0.1651], ["Ga", 0.5, 0.3333, 0.1651], ["Ga", 0.6667, 0.6667, 0.1651], ["Ga", 0.8333, 1.0, 0.1651], ["Ga", 0.6667, 0.1667, 0.1651], ["Ga", 0.8333, 0.5, 0.1651], ["Ga", 0.0, 0.8333, 0.1651], ["Ga", 1.0, 0.3333, 0.1651], ["N", 0.0, 0.5, 0.1787], ["N", 0.1667, 0.8333, 0.1787], ["N", 0.0, 0.0, 0.1787], ["N", 0.1667, 0.3333, 0.1787], ["N", 0.3333, 0.6667, 0.1787], ["N", 0.3333, 0.1667, 0.1787], ["N", 0.5, 0.5, 0.1787], ["N", 0.6667, 0.8333, 0.1787], ["N", 0.5, 0.0, 0.1787], ["N", 0.6667, 0.3333, 0.1787], ["N", 0.8333, 0.6667, 0.1787], ["N", 0.8333, 0.1667, 0.1787], ["Ga", 0.0, 0.5, 0.2202], ["Ga", 0.1667, 0.8333, 0.2202], ["Ga", 0.0, 0.0, 0.2202], ["Ga", 0.1667, 0.3333, 0.2202], ["Ga", 0.3333, 0.6667, 0.2202], ["Ga", 0.3333, 0.1667, 0.2202], ["Ga", 0.5, 0.5, 0.2202], ["Ga", 0.6667, 0.8333, 0.2202], ["Ga", 0.5, 0.0, 0.2202], ["Ga", 0.6667, 0.3333, 0.2202], ["Ga", 0.8333, 0.6667, 0.2202], ["Ga", 0.8333, 0.1667, 0.2202], ["N", 0.1667, 0.6667, 0.2338], ["N", 0.3333, 1.0, 0.2338], ["N", 0.1667, 0.1667, 0.2338], ["N", 0.3333, 0.5, 0.2338], ["N", 0.5, 0.8333, 0.2338], ["N", 0.5, 0.3333, 0.2338], ["N", 0.6667, 0.6667, 0.2338], ["N", 0.8333, 1.0, 0.2338], ["N", 0.6667, 0.1667, 0.2338], ["N", 0.8333, 0.5, 0.2338], ["N", 0.0, 0.8333, 0.2338], ["N", 1.0, 0.3333, 0.2338], ["H", 0.3333, 1.0, 0.2554], ["H", 0.1667, 0.1667, 0.2554], ["H", 0.3333, 0.5, 0.2554], ["H", 0.5, 0.8333, 0.2554], ["H", 0.6667, 0.6667, 0.2554], ["H", 0.6667, 0.1667, 0.2554], ["H", 0.8333, 0.5, 0.2554], ["H", 0.0, 0.8333, 0.2554], ["H", 1.0, 0.3333, 0.2554], ["Al", 0.3339, 0.0738, 0.8917], ["Al", 0.3714, 0.2815, 0.7415], ["O", 0.9134, 0.9999, 0.8591], ["O", 0.8763, 0.8768, 0.6961], ["O", 0.8152, 0.6631, 0.9573], ["O", 0.5712, 0.8933, 0.8874], ["O", 0.0126, 0.5499, 0.841], ["La", 0.9535, 0.7452, 0.6775], ["O", 0.1998, 0.8387, 0.9654], ["O", 0.9728, 0.6261, 0.7233], ["Al", 0.1532, 0.3705, 0.892], ["Al", 0.9904, 0.3473, 0.9476], ["O", 0.2668, 0.6909, 0.813], ["O", 0.1203, 0.3246, 0.9636], ["O", 0.5583, 0.0042, 0.7336], ["O", 0.545, 0.6099, 0.8107], ["O", 0.2036, 0.1869, 0.823], ["O", 0.5089, 0.486, 0.959], ["O", 0.5039, 0.5269, 0.6349], ["La", 0.4591, 0.7332, 0.8497], ["O", 0.5115, 0.1721, 0.6879], ["Al", 0.1888, 0.372, 0.708], ["O", 0.334, 0.4507, 0.9042], ["O", 0.9845, 0.4887, 0.7853], ["O", 0.7395, 0.4686, 0.7565], ["O", 0.1372, 0.3843, 0.8562], ["La", 0.1573, 0.7737, 0.8607], ["O", 0.8187, 0.134, 0.632], ["O", 0.8967, 0.8767, 0.9084], ["La", 0.8909, 0.2621, 0.6772], ["Al", 0.6639, 0.19, 0.9456], ["O", 0.3324, 0.6481, 0.6347], ["O", 0.0093, 0.4896, 0.6321], ["O", 0.8402, 0.8002, 0.8094], ["O", 0.0178, 0.2208, 0.709], ["O", 0.9986, 0.4978, 0.9624], ["Al", 0.8119, 0.0568, 0.8395], ["O", 0.281, 0.6939, 0.8869], ["O", 0.5185, 0.0353, 0.9613], ["O", 0.9452, 0.1684, 0.8143], ["La", 0.2666, 0.2638, 0.9399], ["O", 0.4626, 0.4583, 0.7513], ["O", 0.5166, 0.9849, 0.6328], ["O", 0.2374, 0.7595, 0.7581], ["O", 0.7721, 0.2943, 0.7198], ["La", 0.3807, 0.1436, 0.8255], ["O", 0.6417, 0.8255, 0.6331], ["O", 0.5766, 0.841, 0.7734], ["Al", 0.8128, 0.4741, 0.716], ["O", 0.1563, 0.4629, 0.6815], ["O", 0.9123, 0.0476, 0.7565], ["O", 0.701, 0.0303, 0.6819], ["Al", 0.6683, 0.9899, 0.6463], ["O", 0.3318, 0.6733, 0.9568], ["O", 0.3419, 0.1371, 0.9648], ["La", 0.9498, 0.2765, 0.7633], ["O", 0.824, 0.206, 0.9595], ["La", 0.0369, 0.0076, 0.7941], ["Al", 0.4994, 0.6724, 0.6503], ["Al", 0.6025, 0.0638, 0.8811], ["O", 0.8474, 0.6386, 0.6327], ["O", 0.1485, 0.8405, 0.6369], ["Al", 0.0237, 0.0285, 0.8882], ["O", 0.5206, 0.6991, 0.6862], ["O", 0.5059, 0.2315, 0.7435], ["O", 0.4413, 0.0515, 0.8661], ["Al", 0.5683, 0.9996, 0.7714], ["La", 0.3458, 0.9739, 0.6643], ["O", 0.1713, 0.8831, 0.7034], ["La", 0.6749, 0.8653, 0.7177], ["La", 0.4916, 0.71, 0.9225], ["O", 0.6461, 0.4925, 0.907], ["O", 0.5599, 0.3401, 0.801], ["La", 0.3523, 0.5849, 0.7702], ["O", 0.6929, 0.8281, 0.9567], ["O", 0.2278, 0.1586, 0.76], ["Al", 0.479, 0.4282, 0.8875], ["Al", 0.8565, 0.8442, 0.9447], ["O", 0.7076, 0.7085, 0.7594], ["La", 0.065, 0.041, 0.7229], ["Al", 0.6315, 0.3003, 0.772], ["Al", 0.2706, 0.8322, 0.7922], ["O", 0.171, 0.4171, 0.8008], ["O", 0.9664, 0.6472, 0.8897], ["Al", 0.1211, 0.2843, 0.827], ["O", 0.1565, 0.3435, 0.632], ["O", 0.5569, 0.6294, 0.8761], ["Al", 0.1015, 0.523, 0.8136], ["O", 0.6591, 0.1867, 0.9091], ["O", 0.4728, 0.3715, 0.8518], ["La", 0.1341, 0.6717, 0.9286], ["O", 0.0951, 0.1943, 0.9031], ["O", 0.0383, 0.4093, 0.9123], ["O", 0.1895, 0.4412, 0.7411], ["O", 0.7536, 0.546, 0.8377], ["Al", 0.6776, 0.7795, 0.7948], ["O", 0.6789, 0.5208, 0.7076], ["O", 0.0416, 0.8496, 0.7576], ["Al", 0.3423, 0.9895, 0.9519], ["Al", 0.8471, 0.4843, 0.6417], ["La", 0.9037, 0.6473, 0.788], ["Al", 0.1215, 0.7787, 0.7354], ["Al", 0.64, 0.5475, 0.7429], ["O", 0.1623, 0.8737, 0.813], ["Al", 0.1724, 0.4952, 0.6459], ["O", 0.433, 0.9847, 0.7938], ["O", 0.1628, 0.999, 0.8762], ["O", 0.3046, 0.2969, 0.7064], ["La", 0.7924, 0.7443, 0.8651], ["La", 0.8339, 0.4239, 0.8722], ["O", 0.6752, 0.891, 0.8263], ["Al", 0.5804, 0.4774, 0.8245], ["O", 0.695, 0.1836, 0.7768], ["O", 0.3943, 0.2448, 0.902], ["O", 0.6692, 0.3465, 0.9594], ["O", 0.7405, 0.1504, 0.8562], ["Al", 0.5879, 0.1631, 0.7196], ["O", 0.8581, 0.4774, 0.678], ["O", 0.308, 0.948, 0.9167], ["O", 0.3591, 0.1684, 0.6374], ["Al", 0.6637, 0.4963, 0.944], ["O", 0.6858, 0.344, 0.6326], ["O", 0.0004, 0.9832, 0.961], ["La", 0.5035, 0.3601, 0.6686]]}, "structure_after_r2scan": {"lattice_angstrom": [[9.567, 5.524, 0.0], [-9.567, 5.524, 0.0], [0.0, 0.0, 47.181]], "sites_fractional": [["Ga", 0.0037, 0.4969, 0.5921], ["Ga", 0.164, 0.8328, 0.5984], ["Ga", 0.0006, 0.9991, 0.5879], ["Ga", 0.1662, 0.3321, 0.595], ["Ga", 0.335, 0.6663, 0.5943], ["Ga", 0.3372, 0.1659, 0.5991], ["Ga", 0.4989, 0.5007, 0.5962], ["Ga", 0.6645, 0.8293, 0.5939], ["Ga", 0.4999, 0.9975, 0.5945], ["Ga", 0.6639, 0.3288, 0.5943], ["Ga", 0.8325, 0.6625, 0.5946], ["Ga", 0.8331, 0.1666, 0.5942], ["N", 0.1687, 0.6694, 0.5818], ["N", 0.3318, 0.9983, 0.5827], ["N", 0.1703, 0.1658, 0.5823], ["N", 0.3338, 0.4992, 0.5807], ["N", 0.4995, 0.8308, 0.5804], ["N", 0.4981, 0.3336, 0.5822], ["N", 0.6676, 0.665, 0.5814], ["N", 0.8319, 0.9967, 0.5806], ["N", 0.6651, 0.164, 0.5805], ["N", 0.8351, 0.4973, 0.5804], ["N", 0.9991, 0.8308, 0.5813], ["N", 0.9988, 0.3288, 0.5798], ["Ga", 0.1678, 0.6681, 0.5401], ["Ga", 0.333, 0.0001, 0.541], ["Ga", 0.1699, 0.1689, 0.5398], ["Ga", 0.334, 0.5004, 0.5399], ["Ga", 0.4993, 0.8331, 0.5395], ["Ga", 0.4993, 0.3335, 0.5406], ["Ga", 0.6663, 0.6658, 0.54], ["Ga", 0.8316, 0.9996, 0.5389], ["Ga", 0.6661, 0.1665, 0.5396], ["Ga", 0.8331, 0.4991, 0.5395], ["Ga", 0.0003, 0.8311, 0.5394], ["Ga", 0.9998, 0.3326, 0.5392], ["N", 0.0, 0.5, 0.5261], ["N", 0.1667, 0.8333, 0.5261], ["N", 0.0, 0.0, 0.5261], ["N", 0.1667, 0.3333, 0.5261], ["N", 0.3333, 0.6667, 0.5261], ["N", 0.3333, 0.1667, 0.5261], ["N", 0.5, 0.5, 0.5261], ["N", 0.6667, 0.8333, 0.5261], ["N", 0.5, 0.0, 0.5261], ["N", 0.6667, 0.3333, 0.5261], ["N", 0.8333, 0.6667, 0.5261], ["N", 0.8333, 0.1667, 0.5261], ["Ga", 0.0, 0.5, 0.4846], ["Ga", 0.1667, 0.8333, 0.4846], ["Ga", 0.0, 0.0, 0.4846], ["Ga", 0.1667, 0.3333, 0.4846], ["Ga", 0.3333, 0.6667, 0.4846], ["Ga", 0.3333, 0.1667, 0.4846], ["Ga", 0.5, 0.5, 0.4846], ["Ga", 0.6667, 0.8333, 0.4846], ["Ga", 0.5, 0.0, 0.4846], ["Ga", 0.6667, 0.3333, 0.4846], ["Ga", 0.8333, 0.6667, 0.4846], ["Ga", 0.8333, 0.1667, 0.4846], ["N", 0.1667, 0.6667, 0.471], ["N", 0.3333, 1.0, 0.471], ["N", 0.1667, 0.1667, 0.471], ["N", 0.3333, 0.5, 0.471], ["N", 0.5, 0.8333, 0.471], ["N", 0.5, 0.3333, 0.471], ["N", 0.6667, 0.6667, 0.471], ["N", 0.8333, 1.0, 0.471], ["N", 0.6667, 0.1667, 0.471], ["N", 0.8333, 0.5, 0.471], ["N", 0.0, 0.8333, 0.471], ["N", 1.0, 0.3333, 0.471], ["Ga", 0.1667, 0.6667, 0.4295], ["Ga", 0.3333, 1.0, 0.4295], ["Ga", 0.1667, 0.1667, 0.4295], ["Ga", 0.3333, 0.5, 0.4295], ["Ga", 0.5, 0.8333, 0.4295], ["Ga", 0.5, 0.3333, 0.4295], ["Ga", 0.6667, 0.6667, 0.4295], ["Ga", 0.8333, 1.0, 0.4295], ["Ga", 0.6667, 0.1667, 0.4295], ["Ga", 0.8333, 0.5, 0.4295], ["Ga", 0.0, 0.8333, 0.4295], ["Ga", 1.0, 0.3333, 0.4295], ["N", 0.0, 0.5, 0.416], ["N", 0.1667, 0.8333, 0.416], ["N", 0.0, 0.0, 0.416], ["N", 0.1667, 0.3333, 0.416], ["N", 0.3333, 0.6667, 0.416], ["N", 0.3333, 0.1667, 0.416], ["N", 0.5, 0.5, 0.416], ["N", 0.6667, 0.8333, 0.416], ["N", 0.5, 0.0, 0.416], ["N", 0.6667, 0.3333, 0.416], ["N", 0.8333, 0.6667, 0.416], ["N", 0.8333, 0.1667, 0.416], ["Ga", 0.0, 0.5, 0.3745], ["Ga", 0.1667, 0.8333, 0.3745], ["Ga", 0.0, 0.0, 0.3745], ["Ga", 0.1667, 0.3333, 0.3745], ["Ga", 0.3333, 0.6667, 0.3745], ["Ga", 0.3333, 0.1667, 0.3745], ["Ga", 0.5, 0.5, 0.3745], ["Ga", 0.6667, 0.8333, 0.3745], ["Ga", 0.5, 0.0, 0.3745], ["Ga", 0.6667, 0.3333, 0.3745], ["Ga", 0.8333, 0.6667, 0.3745], ["Ga", 0.8333, 0.1667, 0.3745], ["N", 0.1667, 0.6667, 0.3609], ["N", 0.3333, 1.0, 0.3609], ["N", 0.1667, 0.1667, 0.3609], ["N", 0.3333, 0.5, 0.3609], ["N", 0.5, 0.8333, 0.3609], ["N", 0.5, 0.3333, 0.3609], ["N", 0.6667, 0.6667, 0.3609], ["N", 0.8333, 1.0, 0.3609], ["N", 0.6667, 0.1667, 0.3609], ["N", 0.8333, 0.5, 0.3609], ["N", 0.0, 0.8333, 0.3609], ["N", 1.0, 0.3333, 0.3609], ["H", 0.3333, 1.0, 0.3393], ["H", 0.1667, 0.1667, 0.3393], ["H", 0.3333, 0.5, 0.3393], ["H", 0.5, 0.8333, 0.3393], ["H", 0.6667, 0.6667, 0.3393], ["H", 0.6667, 0.1667, 0.3393], ["H", 0.8333, 0.5, 0.3393], ["H", 0.0, 0.8333, 0.3393], ["H", 1.0, 0.3333, 0.3393], ["Ga", 0.9997, 0.5043, 0.0014], ["Ga", 0.1676, 0.8333, 0.0028], ["Ga", 0.0022, 0.0022, 0.9994], ["Ga", 0.1597, 0.3358, 0.002], ["Ga", 0.3316, 0.669, 0.9957], ["Ga", 0.3351, 0.1649, 0.0033], ["Ga", 0.4996, 0.502, 0.9992], ["Ga", 0.6699, 0.8352, 0.996], ["Ga", 0.5048, 0.0044, 0.0012], ["Ga", 0.6664, 0.3393, 0.0001], ["Ga", 0.8331, 0.67, 0.9988], ["Ga", 0.8325, 0.1711, 0.9998], ["N", 0.1693, 0.6662, 0.0142], ["N", 0.3373, 0.9998, 0.0157], ["N", 0.1674, 0.1698, 0.0137], ["N", 0.3327, 0.5032, 0.0122], ["N", 0.5026, 0.8342, 0.0112], ["N", 0.5006, 0.3364, 0.0141], ["N", 0.6666, 0.6697, 0.0127], ["N", 0.8324, 0.0036, 0.0122], ["N", 0.6682, 0.1731, 0.0137], ["N", 0.832, 0.5046, 0.0134], ["N", 0.9989, 0.8328, 0.0139], ["N", 0.9945, 0.3349, 0.0151], ["Ga", 0.168, 0.6662, 0.055], ["Ga", 0.3342, 0.9997, 0.0561], ["Ga", 0.1661, 0.1667, 0.0551], ["Ga", 0.3339, 0.5015, 0.0541], ["Ga", 0.5004, 0.8324, 0.0536], ["Ga", 0.5007, 0.3346, 0.0552], ["Ga", 0.6669, 0.6676, 0.0542], ["Ga", 0.8324, 1.0, 0.054], ["Ga", 0.6672, 0.1679, 0.0551], ["Ga", 0.8332, 0.5012, 0.0549], ["Ga", 0.9991, 0.8327, 0.055], ["Ga", 0.9987, 0.3332, 0.0557], ["N", 0.0, 0.5, 0.0686], ["N", 0.1667, 0.8333, 0.0686], ["N", 0.0, 0.0, 0.0686], ["N", 0.1667, 0.3333, 0.0686], ["N", 0.3333, 0.6667, 0.0686], ["N", 0.3333, 0.1667, 0.0686], ["N", 0.5, 0.5, 0.0686], ["N", 0.6667, 0.8333, 0.0686], ["N", 0.5, 0.0, 0.0686], ["N", 0.6667, 0.3333, 0.0686], ["N", 0.8333, 0.6667, 0.0686], ["N", 0.8333, 0.1667, 0.0686], ["Ga", 0.0, 0.5, 0.1101], ["Ga", 0.1667, 0.8333, 0.1101], ["Ga", 0.0, 0.0, 0.1101], ["Ga", 0.1667, 0.3333, 0.1101], ["Ga", 0.3333, 0.6667, 0.1101], ["Ga", 0.3333, 0.1667, 0.1101], ["Ga", 0.5, 0.5, 0.1101], ["Ga", 0.6667, 0.8333, 0.1101], ["Ga", 0.5, 0.0, 0.1101], ["Ga", 0.6667, 0.3333, 0.1101], ["Ga", 0.8333, 0.6667, 0.1101], ["Ga", 0.8333, 0.1667, 0.1101], ["N", 0.1667, 0.6667, 0.1237], ["N", 0.3333, 1.0, 0.1237], ["N", 0.1667, 0.1667, 0.1237], ["N", 0.3333, 0.5, 0.1237], ["N", 0.5, 0.8333, 0.1237], ["N", 0.5, 0.3333, 0.1237], ["N", 0.6667, 0.6667, 0.1237], ["N", 0.8333, 1.0, 0.1237], ["N", 0.6667, 0.1667, 0.1237], ["N", 0.8333, 0.5, 0.1237], ["N", 0.0, 0.8333, 0.1237], ["N", 1.0, 0.3333, 0.1237], ["Ga", 0.1667, 0.6667, 0.1651], ["Ga", 0.3333, 1.0, 0.1651], ["Ga", 0.1667, 0.1667, 0.1651], ["Ga", 0.3333, 0.5, 0.1651], ["Ga", 0.5, 0.8333, 0.1651], ["Ga", 0.5, 0.3333, 0.1651], ["Ga", 0.6667, 0.6667, 0.1651], ["Ga", 0.8333, 1.0, 0.1651], ["Ga", 0.6667, 0.1667, 0.1651], ["Ga", 0.8333, 0.5, 0.1651], ["Ga", 0.0, 0.8333, 0.1651], ["Ga", 1.0, 0.3333, 0.1651], ["N", 0.0, 0.5, 0.1787], ["N", 0.1667, 0.8333, 0.1787], ["N", 0.0, 0.0, 0.1787], ["N", 0.1667, 0.3333, 0.1787], ["N", 0.3333, 0.6667, 0.1787], ["N", 0.3333, 0.1667, 0.1787], ["N", 0.5, 0.5, 0.1787], ["N", 0.6667, 0.8333, 0.1787], ["N", 0.5, 0.0, 0.1787], ["N", 0.6667, 0.3333, 0.1787], ["N", 0.8333, 0.6667, 0.1787], ["N", 0.8333, 0.1667, 0.1787], ["Ga", 0.0, 0.5, 0.2202], ["Ga", 0.1667, 0.8333, 0.2202], ["Ga", 0.0, 0.0, 0.2202], ["Ga", 0.1667, 0.3333, 0.2202], ["Ga", 0.3333, 0.6667, 0.2202], ["Ga", 0.3333, 0.1667, 0.2202], ["Ga", 0.5, 0.5, 0.2202], ["Ga", 0.6667, 0.8333, 0.2202], ["Ga", 0.5, 0.0, 0.2202], ["Ga", 0.6667, 0.3333, 0.2202], ["Ga", 0.8333, 0.6667, 0.2202], ["Ga", 0.8333, 0.1667, 0.2202], ["N", 0.1667, 0.6667, 0.2338], ["N", 0.3333, 1.0, 0.2338], ["N", 0.1667, 0.1667, 0.2338], ["N", 0.3333, 0.5, 0.2338], ["N", 0.5, 0.8333, 0.2338], ["N", 0.5, 0.3333, 0.2338], ["N", 0.6667, 0.6667, 0.2338], ["N", 0.8333, 1.0, 0.2338], ["N", 0.6667, 0.1667, 0.2338], ["N", 0.8333, 0.5, 0.2338], ["N", 0.0, 0.8333, 0.2338], ["N", 1.0, 0.3333, 0.2338], ["H", 0.3333, 1.0, 0.2554], ["H", 0.1667, 0.1667, 0.2554], ["H", 0.3333, 0.5, 0.2554], ["H", 0.5, 0.8333, 0.2554], ["H", 0.6667, 0.6667, 0.2554], ["H", 0.6667, 0.1667, 0.2554], ["H", 0.8333, 0.5, 0.2554], ["H", 0.0, 0.8333, 0.2554], ["H", 1.0, 0.3333, 0.2554], ["Al", 0.3392, 0.0844, 0.8914], ["Al", 0.371, 0.285, 0.7418], ["O", 0.9114, 0.9986, 0.8592], ["O", 0.8763, 0.8825, 0.6961], ["O", 0.8126, 0.6652, 0.9581], ["O", 0.5734, 0.9042, 0.8866], ["O", 0.0232, 0.5727, 0.8368], ["La", 0.9494, 0.7478, 0.678], ["O", 0.2028, 0.8426, 0.9652], ["O", 0.9749, 0.6322, 0.7218], ["Al", 0.145, 0.3646, 0.8923], ["Al", 0.9889, 0.3477, 0.9481], ["O", 0.2783, 0.7102, 0.8118], ["O", 0.1179, 0.3224, 0.9638], ["O", 0.5619, 0.0133, 0.734], ["O", 0.5477, 0.6204, 0.8101], ["O", 0.1958, 0.1927, 0.8255], ["O", 0.5061, 0.4855, 0.9602], ["O", 0.5046, 0.53, 0.6351], ["La", 0.4709, 0.749, 0.8468], ["O", 0.5115, 0.177, 0.688], ["Al", 0.1891, 0.3775, 0.7086], ["O", 0.3275, 0.4525, 0.902], ["O", 0.998, 0.4951, 0.783], ["O", 0.7431, 0.4788, 0.7568], ["O", 0.0844, 0.3621, 0.8585], ["La", 0.169, 0.7878, 0.8604], ["O", 0.8164, 0.1335, 0.6319], ["O", 0.9007, 0.8779, 0.9089], ["La", 0.8897, 0.2661, 0.677], ["Al", 0.6648, 0.1959, 0.9451], ["O", 0.3326, 0.6492, 0.6346], ["O", 0.008, 0.4913, 0.6325], ["O", 0.8399, 0.8055, 0.8075], ["O", 0.0171, 0.2281, 0.7091], ["O", 0.0007, 0.4998, 0.9627], ["Al", 0.8172, 0.0617, 0.8391], ["O", 0.2842, 0.6981, 0.8874], ["O", 0.5186, 0.0424, 0.9613], ["O", 0.9446, 0.1753, 0.8132], ["La", 0.2764, 0.2774, 0.9397], ["O", 0.4645, 0.4608, 0.7514], ["O", 0.5129, 0.9852, 0.6332], ["O", 0.2385, 0.7715, 0.7575], ["O", 0.7734, 0.3004, 0.7202], ["La", 0.3771, 0.1551, 0.8251], ["O", 0.6406, 0.8281, 0.6333], ["O", 0.5735, 0.8505, 0.7738], ["Al", 0.8138, 0.4798, 0.7163], ["O", 0.1601, 0.471, 0.6821], ["O", 0.9061, 0.0478, 0.7557], ["O", 0.6982, 0.0365, 0.682], ["Al", 0.6656, 0.9921, 0.6468], ["O", 0.3339, 0.6736, 0.9567], ["O", 0.3365, 0.1391, 0.9648], ["La", 0.9441, 0.2782, 0.7616], ["O", 0.8222, 0.2088, 0.9601], ["La", 0.0359, 0.0132, 0.7939], ["Al", 0.4992, 0.6751, 0.6506], ["Al", 0.607, 0.0749, 0.8805], ["O", 0.845, 0.6402, 0.6327], ["O", 0.1494, 0.8434, 0.6366], ["Al", 0.024, 0.0297, 0.888], ["O", 0.5195, 0.702, 0.6863], ["O", 0.5077, 0.2382, 0.7433], ["O", 0.4469, 0.0637, 0.8657], ["Al", 0.5696, 0.0106, 0.7718], ["La", 0.3419, 0.9788, 0.665], ["O", 0.1677, 0.8917, 0.7035], ["La", 0.675, 0.8719, 0.7188], ["La", 0.4914, 0.7203, 0.92], ["O", 0.6397, 0.5141, 0.9081], ["O", 0.556, 0.3477, 0.8002], ["La", 0.3623, 0.5927, 0.7697], ["O", 0.6914, 0.8302, 0.9566], ["O", 0.2287, 0.1632, 0.7608], ["Al", 0.4786, 0.4385, 0.8865], ["Al", 0.8551, 0.8456, 0.9449], ["O", 0.6941, 0.7164, 0.7575], ["La", 0.0652, 0.0461, 0.7229], ["Al", 0.6315, 0.3091, 0.7719], ["Al", 0.2749, 0.8475, 0.7911], ["O", 0.1925, 0.4381, 0.8054], ["O", 0.9774, 0.6472, 0.8891], ["Al", 0.114, 0.2908, 0.8278], ["O", 0.1547, 0.3462, 0.6324], ["O", 0.5554, 0.6384, 0.8751], ["Al", 0.1166, 0.5429, 0.8108], ["O", 0.6668, 0.1955, 0.9088], ["O", 0.4715, 0.3832, 0.851], ["La", 0.1363, 0.6744, 0.9283], ["O", 0.0945, 0.1932, 0.9042], ["O", 0.0335, 0.4074, 0.9128], ["O", 0.1918, 0.4416, 0.7422], ["O", 0.7555, 0.5525, 0.8358], ["Al", 0.6803, 0.7897, 0.7935], ["O", 0.6793, 0.5249, 0.7076], ["O", 0.0368, 0.8527, 0.7576], ["Al", 0.3421, 0.9951, 0.9515], ["Al", 0.8456, 0.4868, 0.642], ["La", 0.9091, 0.6489, 0.7911], ["Al", 0.1183, 0.7849, 0.7355], ["Al", 0.6415, 0.5548, 0.7428], ["O", 0.1638, 0.8828, 0.8127], ["Al", 0.1725, 0.4986, 0.6465], ["O", 0.4348, 0.0016, 0.7933], ["O", 0.1669, 0.0059, 0.8764], ["O", 0.3041, 0.3009, 0.7068], ["La", 0.7936, 0.7326, 0.8674], ["La", 0.8787, 0.4158, 0.87], ["O", 0.68, 0.9044, 0.8246], ["Al", 0.5814, 0.4862, 0.8236], ["O", 0.697, 0.1946, 0.7771], ["O", 0.4017, 0.2557, 0.9019], ["O", 0.6687, 0.3514, 0.9594], ["O", 0.75, 0.1589, 0.8565], ["Al", 0.5892, 0.1694, 0.7196], ["O", 0.854, 0.4784, 0.6781], ["O", 0.313, 0.9576, 0.9163], ["O", 0.3568, 0.1724, 0.6376], ["Al", 0.6611, 0.5021, 0.9443], ["O", 0.6858, 0.3457, 0.6326], ["O", 0.9973, 0.9809, 0.9618], ["La", 0.5036, 0.3656, 0.6697]]}, "definitions": "The barrier for holes is the channel's valence edge less the insulator's, and that for electrons is the insulator's conduction edge less the channel's. By our own rule, the glass's valence edge passes over one filled level for every 20 anions, which in oxides usually puts it 0.2 to 0.7 eV under the highest, and with nitrogen can put it further. Its conduction edge passes over up to as many empty levels that are spread over fewer than ten atoms.", "run_times": ["r²SCAN and HSE06 on the channel's crystal (4 atoms): 11 s on 16 vCPUs (Intel Xeon).", "melt, quench and vibrations of the glass with PET-MAD, 6 runs (105 atoms): 1,071 to 1,302 s each on 4 vCPUs (Intel Xeon).", "r²SCAN relaxation of the glass in the DFT code, 6 runs (105 atoms): 210 to 512 s each on 16 vCPUs (AMD EPYC, Intel Xeon).", "levels of the glass in the DFT code, once with HSE06 and twice with dielectric-dependent PBE0, 6 runs (105 atoms): 208 to 375 s each on 16 vCPUs (AMD EPYC).", "melt and quench of the insulator on the channel with PET-MAD, 10 runs (292 atoms): 674 to 2,848 s each on 16 vCPUs (AMD EPYC, Intel Xeon).", "r²SCAN relaxation of the stack in the DFT code, 10 runs (382 atoms): 507 to 1,416 s each on 16 vCPUs (AMD EPYC, Intel Xeon)."]}